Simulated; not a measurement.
{"formula": "Ca3Ni2As4", "space_group": "C2/m", "property": "orbital make-up of the electronic states", "method": {"name": "r²SCAN, with Löwdin's projections of the states", "program": "our DFT code", "known_error": "In our tests on 61 crystals, our DFT code and VASP agreed within 0.05 eV on a centre and 1 point on a share nine times in ten, but another choice of orbitals often changes a share by 10 to 60% of itself, and typically moves a centre by 0.1 eV, or by 0.3 for an early metal's d and 0.7 for a metal's p."}, "notes": ["Our DFT code projects the states on free atoms' orbitals, made orthogonal by Löwdin's method, and our own script averages over energy, so counts and shares are approximate.", "A shell's centre is the mean energy of the middle 80% of its filled states, over all its element's atoms, and its marks are the means around their 10% and 90% points. Its count includes its share of the bonds, so a formally empty shell has one too.", "Energies are from the Fermi level, and states are counted down to −12 eV, or −17 for As 4s and As 4p. A shell may have gaps between its marks, so its centre is a mean and needn't be a level. Weight in a distant band can pull a mark far out, and the centre too.", "Densities of states are of both spins, and are converged to about 5%, except beside narrow peaks and in dips. Those at the Fermi level are averaged over about 0.1 eV, so beside a steep edge they take in its tail.", "The rest of the states lies in shells that aren't named, such as most elements' outer s, or in no orbital, as between the atoms. Most metals' empty p shells aren't projected on, so their neighbours' counts and shares take in part of that weight.", "The empty d shell of Ca is projected on for the shares, and not for the counts.", "The d shell of Ca is wide enough to take in part of the neighbours' states, so its weight at the Fermi level can be too high."], "values": {"filled_shells": {"Ni 3d": {"electrons_per_atom": 9.0, "centre_eV": -1.75, "lower_mark_eV": -3.4, "upper_mark_eV": -0.8}, "As 4s": {"electrons_per_atom": 1.7, "centre_eV": -11.46, "lower_mark_eV": -13.4, "upper_mark_eV": -6.8}, "As 4p": {"electrons_per_atom": 4.1, "centre_eV": -3.57, "lower_mark_eV": -6.2, "upper_mark_eV": -0.9}}, "states_at_the_fermi_level_per_eV_per_atom": 0.4, "mean_states_per_eV_per_atom_in_ranges_from_the_fermi_level": {"−1.5 to 0 eV": 0.84, "−0.3 to 0 eV": 0.51, "0 to 0.3 eV": 0.23, "0 to 1.5 eV": 0.27}, "shares_at_the_fermi_level_percent": {"As 4p": 39, "Ni 3d": 38, "Ca 3d": 15, "As 4s": 2, "the rest": 6}, "states_at_the_fermi_level_per_eV_per_atom_of_its_element": {"Ca 3d": 0.18, "Ni 3d": 0.67, "As 4s": 0.02, "As 4p": 0.35}}, "structure": {"cell": {"a": 10.886, "b": 4.179, "c": 8.08, "beta": 98.5}, "sites": [["Ca", "2a", 0, 0, 0], ["Ca", "4i", 0.3415, 0, 0.3379], ["Ni", "4i", 0.3916, 0, 0.7158], ["As", "4i", 0.0653, 0, 0.3772], ["As", "4i", 0.283, 0, 0.9295]], "relaxed_in": "r²SCAN", "starting_structure": "a calculated one from the Alexandria database"}, "ground_state": {"method": "r²SCAN", "program": "our DFT code", "energy_above_hull_meV_per_atom": 78, "magnetic_order": "none"}, "notes_on_the_results": {"notes": ["Within 1.5 eV of the Fermi level the density of states, per eV and atom and averaged over about 0.1 eV, is highest (2.24) at the lower end of that range. Within 1.5 eV of the Fermi level it is lowest (0.15) at +0.30 eV."]}, "run_times": {"this_property": ["Our DFT code, r²SCAN single point with density of states, 2 runs (9 atoms, 405 k-points, 2,601-point k-mesh for the density of states): 41 to 77 s each on 16 vCPUs.", "Of these, the runs added for the analysis of the shells (methods run: r²SCAN) used 21 vCPU-minutes.", "Of these, the runs added for the analysis of the Fermi level (methods run: r²SCAN) used 11 vCPU-minutes.", "A calculation may also rest on runs that weren't added for it."]}}